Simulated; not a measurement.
{"fragment": "Mo(N(CH3)2)4", "formula": "MoC8H24N4", "covered_by": "Al*, 25 in the cell, or 14.3 a nm²", "face": "Mo(110)", "about": "Part of a network of reactions for the thermal atomic layer deposition of Mo on itself. The slab was cut from the crystal at rev-vdW-DF2's lattice (a = 3.149 Å), and is 6.7 Å thick, with its lowest 50% of atoms held. In rev-vdW-DF2's tests of this slab with Cl, CO and an adatom, a finer k-mesh than the energies' moved an energy of adsorption by up to 0.03 eV (1.5%), a wider cell (where the site was the same) by 0.02 eV (0.8%), and more held layers by 0.02 eV (0.9%), where the percentages are of those energies' mean size. ", "method": "Plane-wave PAW DFT in our DFT code. rev-vdW-DF2 made the structures and vibrations, from starts that learned potentials proposed, and r²SCAN+rVV10, optB88-vdW and RPBE are single points on those structures. optB88-vdW is close kin to rev-vdW-DF2, so their agreement shows little. RPBE has no dispersion, so it binds large fragments too weakly, to the slab and to each other. A star marks what is adsorbed. Energies are electronic, with no zero-point energy unless they say so. PET-MAD ran with D3 dispersion. The slab is Mo100, with its lowest 50 atoms held, in a cell of 1.75 nm² by 30 Å, with a dipole correction. Its k-mesh is 2×2 shifted for structures and 3×3 for energies, which are extrapolated from a Gaussian smearing of 0.2 eV. Each energy had a search for lower electronic states. rev-vdW-DF2's also tested for a magnet, and the other methods have spin only where it found one. In a bond or a structure the slab's atoms are marked (s) and the layer's (l), and z is from the slab's highest atom under the layer alone. Atoms count as bonded within 1.22 times the sum of their covalent radii plus 0.1 Å, and hollows of different stacking aren't told apart. Wavenumbers are with the slab held still, so by the reduced mass the stretch of a bond to one of its atoms is too low, by up to about half where that atom is much the lighter. The layer is held still too, so the stretch of a heavy atom's bond to one of its light atoms can be several times too low. The layer serves as the surface. Its atoms stay near their places in the lowest arrangement found in which all touch the slab, and none of the slab's moves by over about 1.8 Å. Each energy is taken against that layer alone. Whatever the equation names is added to the whole layer. Whether such a layer would form, or last at a process's temperature, isn't tested here.", "the_layer_alone_in_rev-vdW-DF2": {"copies_by_their_bonds": {"Al to 3 Mo": 25}, "contacts_of_bonding_length_between_copies": {"Al–Al": 75}}, "known_errors": ["Against 9 binding energies of H, O and small molecules on Ru, Rh and Ir, derived from measurements, the mean absolute error was 0.33 eV (29% of the mean size) in rev-vdW-DF2, 0.49 (43%) in r²SCAN+rVV10, 0.33 (29%) in optB88-vdW and 0.29 (25%) in RPBE. In rev-vdW-DF2, all of them were too strong. RPBE's error is mostly that of NH₃ and two alkanes, which it binds too weakly or not at all. In rev-vdW-DF2, 7 differences between them of over 0.2 eV (0.61 on average) were 25% off, and 100% had the right sign. So rev-vdW-DF2 missed our pass mark (0.2 eV and 25%, with differences under 50% off and 85% right in sign). Trends between faces are barely tested. No measured case had a halogen, a precursor or a large ligand, or was on Mo or a compound.", "In all 26 whole reactions that were checked against tabulated enthalpies (of metal halides, carbonyls and RuO₄), all four methods put the way from the gaseous precursor to the film too far uphill, by a mean 1.6 to 1.9 eV a molecule (47% to 57% of the mean size). Their spread doesn't show this error, and how it's shared among the steps is unknown.", "That check is of clean faces. Among spectators only two values were checked, water's binding among O on Ru and CO's barrier to burning among O on Rh (with 0.44 of a layer, against the measured 0.5), and the mean absolute error was 0.18 eV (20% of the mean size) in rev-vdW-DF2, 0.33 (37%) in r²SCAN+rVV10, 0.18 (21%) in optB88-vdW and 0.27 (30%) in RPBE. These are too few for a pass.", "A lower arrangement may exist. A fragment that is no step's reactant has seldom had such a start.", "Of 161 random states and tops on covered faces, a search twice as long from another seed found one lower by over 0.1 eV for 29 (18%), by 1.12 eV at most, and only a higher one for 25. It found one for 1 of the 2 that had none.", "In 14 random cases with no spin in the narrower cells, VASP's r²SCAN+rVV10 gave the saddles' heights over their two ends within 0.008 eV of this program's on average (1.0% of their mean size), and 0.04 eV at worst."], "search": "The learned potential PET-MAD relaxed 112 starts, and then 96 changes to the lowest. The starts brought the free molecule down onto the layer, so a lower form may lie behind a barrier. Another learned potential relaxed the lowest again, with more starts. DFT relaxed 4 of the proposed structures.", "reaction": "Mo(N(CH3)2)4(g) → Mo(N(CH3)2)4*", "its_energy_eV": {"covered": {"rev-vdW-DF2": -1.02, "r²SCAN+rVV10": -1.09, "optB88-vdW": -1.14, "RPBE": -0.19, "range": "0.95 eV, 110% of their mean size (0.12 eV without RPBE)", "signs": "agree"}, "clean": {"rev-vdW-DF2": -4.01, "r²SCAN+rVV10": -4.4, "optB88-vdW": -3.98, "RPBE": -0.48}}, "rise_from_the_clean_face_eV": {"rev-vdW-DF2": 2.99, "r²SCAN+rVV10": 3.31, "optB88-vdW": 2.84, "RPBE": 0.28, "range": "3.03 eV, 129% of their mean size (0.47 eV without RPBE)", "signs": "agree"}, "in_rev-vdW-DF2": {"bonded": "no bond to the slab", "bonded_on_the_clean_face": "Mo to 4 Mo; N to 1 Mo (×3)", "bonds_to_the_slab_Å": "none, and the nearest contact is 3.31 Å", "own_bonds_Å": {"Mo1–N6": 1.93, "C2–N6": 1.46, "N6–C7": 1.46, "Mo1–N15": 1.93, "C11–N15": 1.46, "N15–C16": 1.46, "Mo1–N24": 1.95, "C20–N24": 1.46, "N24–C25": 1.46, "Mo1–N33": 1.93, "C29–N33": 1.46, "N33–C34": 1.46}, "bader_charge_e": 0.32, "bader_charges_e": {"Mo1": 1.91, "C2": 0.33, "N6": -1.06, "C7": 0.31, "C11": 0.31, "N15": -1.06, "C16": 0.31, "C20": 0.33, "N24": -1.06, "C25": 0.33, "C29": 0.31, "N33": -1.06, "C34": 0.33}, "work_function_eV": {"the_layer_alone": 4.58, "with_it": 3.19}, "moment_of_the_cell_μB": 0.49, "wavenumbers_cm-1": "22 31 37 41 46 53 67 76 83 85 89 93 97 102 112 158 161 191 204 205 206 210 215 217 241 243 265 267 270 282 329 335 338 353 356 543 563 565 577 920 920 930 934 1017 1019 1019 1024 1047 1050 1052 1056 1091 1091 1107 1108 1122 1130 1132 1145 1223 1225 1225 1228 1376 1379 1379 1383 1400 1401 1405 1407 1409 1414 1420 1423 1429 1429 1430 1431 1433 1434 1439 1441 1445 1450 1454 1456 2868 2869 2871 2872 2873 2878 2882 2885 2909 2915 2916 2917 2919 2919 2926 2927 2997 2999 3001 3003 3003 3003 3009 3010", "structure_Å": "Mo1 0.00 0.00 7.63; C2 -2.16 2.00 8.13; H3 -1.69 1.94 9.12; H4 -3.25 1.88 8.25; H5 -1.98 3.02 7.72; N6 -1.62 0.98 7.24; C7 -2.19 1.06 5.90; H8 -2.02 2.05 5.44; H9 -1.75 0.30 5.24; H10 -3.29 0.89 5.92; C11 1.31 -2.32 6.29; H12 1.38 -3.27 6.85; H13 1.38 -2.56 5.21; H14 2.18 -1.70 6.55; N15 0.07 -1.61 6.58; C16 -1.11 -2.42 6.28; H17 -1.10 -3.37 6.85; H18 -2.03 -1.87 6.53; H19 -1.14 -2.67 5.20; C20 1.22 -0.79 10.25; H21 1.25 -0.29 11.23; H22 2.11 -0.48 9.68; H23 1.29 -1.88 10.43; N24 0.00 -0.45 9.53; C25 -1.19 -0.88 10.23; H26 -1.27 -0.39 11.22; H27 -2.09 -0.63 9.65; H28 -1.19 -1.98 10.41; C29 2.11 1.23 5.92; H30 3.22 1.14 5.95; H31 1.87 2.21 5.47; H32 1.73 0.45 5.25; N33 1.55 1.10 7.26; C34 2.00 2.16 8.15; H35 1.53 2.05 9.14; H36 1.75 3.16 7.75; H37 3.10 2.11 8.28"}, "notes": ["Mo(N(CH3)2)4* is bound differently on the clean face (Mo to 4 Mo; N to 1 Mo (×3)), so the two faces' values are of unlike states."], "doubts": ["Some of these results are doubtful; see the notes after them."], "notes_on_the_results": {"doubts": ["In rev-vdW-DF2 1 of 4 starts of Mo(N(CH3)2)4* on the clean face didn't stay as they were. The lowest of those became Mo(N(CH3)2)3* + N(CH3)2*, 0.15 eV above the given state, which may be short-lived."]}, "run_times": ["a search for a fragment's layers with the learned potential PET-MAD (129 atoms): 884 s on 16 vCPUs (AMD EPYC).", "anneals by molecular dynamics, and relaxations with a learned potential, and not DFT (125 atoms): 42 s on one shared H100.", "relaxations with a learned potential, and not DFT, 2 runs (125 to 162 atoms): 1 to 16 s each on one shared H100.", "rev-vdW-DF2 relaxation of a slab in our DFT code, 5 runs (125 to 162 atoms): 83 to 3,953 s each on 16 vCPUs (AMD EPYC, Intel Xeon).", "rev-vdW-DF2 single point on a slab in our DFT code, with a search for lower electronic states, 2 runs (125 atoms): 73 to 883 s each on 16 vCPUs (AMD EPYC, Intel Xeon).", "a search for a fragment's poses with the learned potential PET-MAD (162 atoms): 1,512 s on 16 vCPUs (AMD EPYC).", "a run of our DFT code that needed more memory (125 atoms): 418 s on 16 vCPUs (Intel Xeon).", "rev-vdW-DF2 single point on a slab in our DFT code, with a search for lower electronic states, 2 runs (125 to 162 atoms): 373 to 1,035 s each on 32 vCPUs (AMD EPYC, Intel Xeon).", "r²SCAN+rVV10 single point on a slab in our DFT code, with a search for lower electronic states (125 atoms): 410 s on 16 vCPUs (AMD EPYC).", "optB88-vdW single point on a slab in our DFT code, with a search for lower electronic states (125 atoms): 104 s on 16 vCPUs (AMD EPYC).", "RPBE single point on a slab in our DFT code, with a search for lower electronic states (125 atoms): 164 s on 16 vCPUs (Intel Xeon).", "rev-vdW-DF2 force constants of an adsorbate by finite differences in our DFT code, 7 runs (162 atoms): 2,487 to 8,485 s each on 16 vCPUs (AMD EPYC, Intel Xeon).", "r²SCAN+rVV10 single point on a slab in our DFT code, with a search for lower electronic states (162 atoms): 601 s on 32 vCPUs (AMD EPYC).", "optB88-vdW single point on a slab in our DFT code, with a search for lower electronic states (162 atoms): 424 s on 32 vCPUs (Intel Xeon).", "RPBE single point on a slab in our DFT code, with a search for lower electronic states (162 atoms): 852 s on 32 vCPUs (Intel Xeon)."]}